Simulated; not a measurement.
{"formula": "InGeS3", "space_group": "P-31m", "property": "surface energy and band edges", "of": {"face": "(0 0 0 1)", "termination": "3 S, with Ge at 0.52 Å beneath it as cut"}, "method": {"name": "r²SCAN+rVV10 on a slab, with HSE06 for the band edges that are marked so", "program": "dft", "known_error": "In our tests on ten faces, ionisation energies were on average 0.4 eV off in HSE06 and 0.8 in r²SCAN, and up to 1.1 and 1.7 too low (MgO), and seven faces' affinities 0.3 and 0.4 eV off on average, and up to 0.9 and 1.2; the surface energy is untested."}, "notes": ["Layers, chains or molecules can stay where the learned potential left them, with forces under the limit, so the outer atoms' moves are unsure.", "The cut breaks no bond between nearest neighbours.", "The slab is bare and stoichiometric. A learned potential (PET-OMat) chose its cut and starting positions, from which r²SCAN+rVV10 relaxed it, with its middle held. A reconstruction may have been missed.", "The remaining notes are on the crystal's structure and ground state.", "The gap in r²SCAN+rVV10 is typically 20 to 30% too narrow, by our tests."], "caution": "The crystal's structure or ground state is in some doubt; see the notes after the results.", "structure": {"cell": {"a": 6.298, "c": 6.549}, "sites": [["In", "2c", "1/3", "2/3", 0], ["Ge", "2e", 0, 0, 0.1782], ["S", "6k", 0.3433, 0, 0.2581]], "relaxed_in": "r²SCAN+rVV10", "starting_structure": "a calculated one from the Alexandria database", "slab": {"atoms": 30, "thickness_A": 19.6, "surface_cell": {"a": 6.3, "b": 6.3, "gamma": 120.0}}}, "values": {"surface_energy_J_per_m2": 0.14, "cleavage_energy_meV_per_A2": 16.9, "ionisation_energy_eV": 6.35, "electron_affinity_eV": 4.91, "ionisation_energy_hse06_eV": 6.63, "electron_affinity_hse06_eV": 4.72, "gap_at_face_eV": 1.44, "tensile_surface_stress_averaged_over_directions_N_per_m": 0.0, "outer_atoms_move_out_from_slab_middle_A": {"S": 0.0}}, "ground_state": {"method": "r²SCAN+rVV10", "program": "dft", "energy_above_hull_meV_per_atom": 6, "magnetic_order": "none"}, "notes_on_the_results": {"notes": ["The remaining notes are on the crystal's structure and ground state.", "The crystal lies 6 meV per atom above another structure of this formula, one from our own calculations in space group R-3."]}, "run_times": {"this_property": ["The learned potential PET-OMat, first guess at the structure, which DFT may not use (10 atoms): 10 s on 4 vCPUs (AMD EPYC).", "The learned potential PET-OMat, screening and relaxations of candidate slabs, 3 runs (at most 128 atoms): from 95 s (1 face) to 3.0 min (14 faces) on 16 vCPUs, summing to 7.1 min.", "r²SCAN+rVV10 relaxation in a fixed cell, 8 runs (cell with vacuum): from 9 s (20 atoms, 9 k-points, 4 steps) to 5.4 min (140 atoms, 9 k-points, 8 steps) on 16 vCPUs (AMD EPYC), summing to 12 min.", "r²SCAN+rVV10 single point, 6 runs: from 9 s (10 atoms, 4×4×4 k-mesh) to 22 s (30 atoms, 16 k-points, cell with vacuum) on 4 vCPUs (AMD EPYC), summing to 86 s.", "r²SCAN+rVV10 single point, 10 runs: from 17 s (10 atoms, 252 k-points) to 2.3 min (140 atoms, 9 k-points, cell with vacuum) on 16 vCPUs (AMD EPYC), summing to 9.8 min.", "r²SCAN+rVV10 single point with band energies, 4 runs (cell with vacuum): from 14 s (30 atoms, 16 k-points, bands at 7 k-points) to 4.3 min (140 atoms, 9 k-points, bands at 10 k-points) on 16 vCPUs (AMD EPYC), summing to 11 min.", "r²SCAN+rVV10 single point with band energies, 2 runs (10 atoms, bands at 1 k-point): 11 s (4×4×4 k-mesh) and 12 s (81 k-points) on 4 vCPUs (AMD EPYC).", "HSE06 single point with band energies (10 atoms, 81 k-points, bands at 1 k-point): 18 s on 16 vCPUs (Intel Xeon).", "HSE06 single point (20 atoms, 4 k-points, cell with vacuum): 57 s on 16 vCPUs (AMD EPYC).", "HSE06 single point, 3 runs (2 k-points, cell with vacuum): from 25 min (60 atoms) to 1.9 h (90 atoms) on 32 vCPUs, summing to 3.2 h.", "Together these used 112 vCPU-hours.", "These runs were for 4 cuts of its faces together."]}}